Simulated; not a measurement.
{"formula": "HfPd8Sn2", "space_group": "C2/m", "property": "Bader charges", "method": {"name": "r²SCAN, with Bader's analysis of the density", "program": "our DFT code", "known_error": "In our tests on over 100 crystals, our DFT code's and VASP's mean charges of an element differed by 0.01 e in the median, and by about 0.3 e at most, in perchlorates, where our DFT code's match a calculation with all the electrons."}, "notes": ["Sites are numbered by element in the order of the structure's list, and are given only where an element's atoms differ by 0.05 e or more.", "A Bader charge is not an oxidation state: in a salt it's usually smaller, and in an alloy it also counts how the atoms share the space.", "Our own script averages the atoms' charges, and gives any maximum of the density on a bond between two like atoms of a non-metal or metalloid to those atoms.", "Electrons between the atoms, as in an electride, count as an atom's unless the density has a maximum there.", "The values leave out spin–orbit coupling."], "structure": {"cell": {"a": 14.455, "b": 4.082, "c": 6.515, "beta": 110.49}, "sites": [["Hf", "2a", 0, 0, 0], ["Pd", "4i", 0.0953, 0, 0.4511], ["Pd", "4i", 0.1754, 0, 0.9216], ["Pd", "4i", 0.3546, 0, 0.7973], ["Pd", "4i", 0.464, 0, 0.2641], ["Sn", "4i", 0.2914, 0, 0.3376]], "relaxed_in": "r²SCAN", "starting_structure": "a calculated one from the Alexandria database"}, "values": {"mean_charges_e": {"Hf": 1.86, "Pd": -0.42, "Sn": 0.76}, "charges_of_unlike_sites_e": {"Pd1": -0.4, "Pd2": -0.41, "Pd3": -0.47, "Pd4": -0.41}, "mean_basin_volumes_Å3": {"Hf": 12.6, "Pd": 16.9, "Sn": 16.1}}, "ground_state": {"method": "r²SCAN", "program": "our DFT code", "energy_above_hull_meV_per_atom": 76, "magnetic_order": "none"}, "run_times": {"this_property": ["Our DFT code, r²SCAN single point with Bader charges (11 atoms, 512 k-points): 42 s on 16 vCPUs (Intel Xeon)."]}}